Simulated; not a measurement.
{"formula": "UNb2O6", "space_group": "C2/m", "property": "relaxed structure and formation energy", "method": {"name": "r²SCAN+U (U = 1 eV on uranium)", "program": "dft", "known_error": "On oxides and halides of Ce and uranium in our tests, it missed measured formation enthalpies by 0.04 eV per atom on average."}, "notes": ["A learned potential took the relaxation's first steps, and DFT finished it. No distortion of lower symmetry was looked for, except any that an order of spins or orbitals brings, so the crystal may be unstable against one.", "The values with spin–orbit coupling rest on a further run, with no atom moved and the spins started along c. All the others leave it out.", "The hull is built from a list of measured and predicted phases of these elements, in the same method. Most of those were relaxed by a learned potential and then loosely by DFT, which in a few left the potential's cell as it was.", "The energies of the metals with a U, and of O₂, F₂ and Cl₂, each have a shift that is fitted to measured formation enthalpies.", "A label such as O1 counts that element's sites, in the structure's order.", "The moments on uranium are the spins alone, without the orbital moment, which opposes the spin and is usually as large or larger. The real moments on uranium, and their order, may be quite different, or they may vanish.", "Uranium has no stable isotope, so this crystal is radioactive.", "Its gap is called direct or indirect in the zone of the magnetic cell, which is twice as large as the crystal's primitive cell and folds its bands.", "The formation energy isn't corrected for spin–orbit coupling.", "In our tests on UO₂, CeO₂ and CeF₃, the gap in r²SCAN+U was about 1 to 3 eV too narrow (against the measured gaps in Chen and Kaltsoyannis, J. Phys. Chem. C 126, 11426, 2022; Lukens et al., Chemical Science, 2023; and Itoh et al., Journal of Luminescence, 2009).", "r²SCAN+U can choose the wrong magnetic order, or give one to a crystal that really has none."], "caution": "Some of these results are doubtful; see the notes after them.", "structure": {"cell": {"a": 5.279, "b": 8.89, "c": 5.081, "beta": 91.86}, "sites": [["U", "2a", 0, 0, 0], ["Nb", "4h", 0, 0.3503, 0.5], ["O", "4i", 0.3398, 0, 0.7523], ["O", "8j", 0.1873, 0.1753, 0.2822]], "relaxed_in": "r²SCAN+U (U = 1 eV on uranium)", "before_relaxation": {"source": "a guess, made by putting other elements into another crystal's structure, and relaxing or resizing it with learned potentials", "space_group": "P-31m", "cell": {"a": 5.17, "c": 5.026}, "sites": [["U", "1a", 0, 0, 0], ["Nb", "2d", "1/3", "2/3", 0.5], ["O", "6k", 0.3315, 0, 0.2621]]}}, "values": {"formation_energy_eV_per_atom": -3.116, "energy_above_hull_meV_per_atom": 43, "band_gap_eV": 1.07, "gap_is_direct": false, "least_direct_gap_eV": 1.1, "density_g_per_cm3": 7.24, "volume_Å3_per_atom": 13.24, "magnetic_order": "antiferromagnetic", "kind_of_order_is_decided_in_this_method": true, "net_moment_μB_per_formula_unit": 0.0, "band_gap_with_spin_orbit_eV": 1.05, "dimensions_of_bonding": 3, "is_polar": false, "nearest_neighbours_Å": {"Nb–O": 1.97, "U–O": 2.22}, "neighbours": {"U": "6 O (2 at 2.22 and 4 at 2.32 Å) [UO₆ octahedron, angles 85 to 95°]", "Nb": "6 O (2 at 1.97, 2 at 2.05 and 2 at 2.17 Å) and 1 Nb at 2.66 Å [NbO₆ octahedron, angles 79 to 99°]", "O1": "2 Nb at 2.05 Å and 1 U at 2.22 Å", "O2": "2 Nb at 1.97 and 2.17 Å and 1 U at 2.32 Å"}, "shortest_distances_of_other_pairs_Å": {"U–Nb": 3.84}, "lowest_mixture_of_other_formulas": [{"formula": "NbO2", "space_group": "I4_1/a", "share_of_atoms": 0.667, "formation_energy_eV_per_atom": -2.891, "structure_is_from": "the Materials Project"}, {"formula": "UO2", "space_group": "Cmce", "share_of_atoms": 0.333, "formation_energy_eV_per_atom": -3.696, "structure_is_from": "our own calculations"}], "energy_above_that_mixture_meV_per_atom": 43}, "notes_on_the_results": {"notes": ["The crystal's relaxation began in space group P-31m with 9 atoms in the primitive cell, and didn't keep that symmetry.", "Through its 6 O, U shares corners with 12 Nb. Through its 6 O, Nb shares edges with 3 Nb, and corners with 6 U.", "The formation energy is relative to uranium's fitted energy, bcc Nb and O₂'s fitted energy.", "No other structure of this formula was found to lie lower.", "Occupations of the f shells' natural orbitals, out of 1 for each spin, with U = 1 eV on uranium: U, majority 0.98 × 2, 0.20, 0.11, 0.07, 0.04, 0.03 and minority 0.11, 0.08, 0.07, 0.04, 0.03 × 2, 0.00. These 5f orbitals are found without spin–orbit coupling, which would mix them, so the real states are combinations of them.", "The electrons with a U may settle in several states, and this is the lowest that a search found in this cell. The orbitals with a U have less symmetry than the starting structure, and the atoms were free to follow. An order of f orbitals can distort a crystal far more here than it really does."]}, "run_times": {"relaxation_and_ground_state": ["The learned potential PET-OMat, first guess at the structure, which DFT may not use (9 atoms): 8 s on 4 vCPUs (AMD EPYC).", "r²SCAN+U single point, 20 runs: from 9 s (9 atoms, 60 k-points, light settings) to 61 s (18 atoms, 108 k-points, spin-polarised, light settings) on 4 vCPUs (Intel Xeon), summing to 10 min.", "r²SCAN+U single point, 12 runs (spin-polarised): from 15 s (18 atoms, 108 k-points, light settings) to 3.8 min (18 atoms, 96 k-points, light settings) on 16 vCPUs, summing to 11 min.", "r²SCAN+U search for the lowest filling of the orbitals, 3 runs (spin-polarised, light settings): from 18 s to 57 s (both of those: 9 atoms, 3×3×3 k-mesh) on 4 vCPUs (Intel Xeon), summing to 94 s.", "r²SCAN+U relaxation, 7 runs (spin-polarised): from 23 s (9 atoms, 392 k-points, 2 steps) to 7.8 min (18 atoms, 175 k-points, 7 steps) on 16 vCPUs, summing to 15 min.", "r²SCAN+U single point with band energies, 3 runs (18 atoms, 180 k-points, spin-polarised): from 36 s (bands at 17 k-points) to 53 s (bands at 79 k-points) on 16 vCPUs (Intel Xeon), summing to 2.2 min.", "r²SCAN+U single point with band energies (18 atoms, 30 k-points, bands at 12 k-points, spin-polarised): 52 s on 4 vCPUs (Intel Xeon).", "r²SCAN+U+SOC single point with band energies (18 atoms, 30 k-points, bands at 12 k-points): 91 s on 16 vCPUs (Intel Xeon).", "Together these used 8.8 vCPU-hours."]}}